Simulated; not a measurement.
{"formula": "Li6V2OF11", "space_group": "P1", "property": "electric field gradients and quadrupole couplings", "method": {"name": "r²SCAN+U (U = 1 eV on V)", "program": "dft", "known_error": "In our tests on 74 crystals, none a known magnet or with a U, 83 quadrupole couplings lay typically 10% from the measured ones, but small ones can be far off, and in four salts with nearly degenerate d orbitals Fe's Mössbauer splittings were mostly 1.6 to 3 times too large."}, "notes": ["The gradients are for atoms at rest. Vzz is the tensor's principal value of largest size. A coupling is the size of eQVzz/h, for the isotope's tabulated quadrupole moment Q (Stone, IAEA, INDC(NDS)-0833, 2021). A site's number counts its element's sites in the structure's order.", "The gradients are those of the magnetic state, whose order, uneven filling of the orbitals or slight distortion can give a site a gradient or an asymmetry that the structure's symmetry forbids. Where it makes a site's atoms differ, the largest is given. An NQR line leaves out the hyperfine field of that order, which would split it.", "The remaining notes are on the crystal's structure and ground state.", "In our tests on five chlorides and bromides, the gap in r²SCAN with a U was up to 1.5 eV too narrow. We have tested no fluoride, whose gap may be several eV too narrow.", "r²SCAN+U can choose the wrong magnetic order, or give one to a crystal that really has none."], "caution": "Some of these results are doubtful; see the notes after them.", "structure": {"cell": {"a": 4.989, "b": 5.367, "c": 8.615, "alpha": 74.13, "beta": 89.45, "gamma": 62.81}, "sites": [["Li", "1a", 0, 0, 0], ["Li", "1a", 0.0826, 0.8461, 0.3588], ["Li", "1a", 0.3006, 0.4491, 0.7686], ["Li", "1a", 0.6055, 0.8412, 0.8812], ["Li", "1a", 0.766, 0.4642, 0.2809], ["Li", "1a", 0.8575, 0.3017, 0.6416], ["V", "1a", 0.315, 0.3626, 0.1315], ["V", "1a", 0.5492, 0.9249, 0.5254], ["O", "1a", 0.2848, 0.1593, 0.3116], ["F", "1a", 0.2737, 0.1651, 0.987], ["F", "1a", 0.2869, 0.1347, 0.6566], ["F", "1a", 0.3389, 0.6389, 0.9321], ["F", "1a", 0.3397, 0.6455, 0.2242], ["F", "1a", 0.3708, 0.668, 0.5599], ["F", "1a", 0.7261, 0.1471, 0.8196], ["F", "1a", 0.7554, 0.1632, 0.1605], ["F", "1a", 0.776, 0.14, 0.4771], ["F", "1a", 0.8336, 0.6581, 0.4179], ["F", "1a", 0.8381, 0.6463, 0.7231], ["F", "1a", 0.8869, 0.6337, 0.0802]], "relaxed_in": "r²SCAN+U (U = 1 eV on V)", "starting_structure": "a calculated one from the Materials Project"}, "values": {"sites": {"Li1": {"Vzz_1e21_V_per_m2": -0.138, "asymmetry": 0.67, "isotope": "7Li", "quadrupole_coupling_size_MHz": 0.134, "highest_NQR_line_MHz": 0.072}, "Li2": {"Vzz_1e21_V_per_m2": 0.043, "asymmetry": 0.64, "isotope": "7Li", "quadrupole_coupling_size_MHz": 0.042, "highest_NQR_line_MHz": 0.022}, "Li3": {"Vzz_1e21_V_per_m2": -0.119, "asymmetry": 0.37, "isotope": "7Li", "quadrupole_coupling_size_MHz": 0.115, "highest_NQR_line_MHz": 0.059}, "Li4": {"Vzz_1e21_V_per_m2": -0.11, "asymmetry": 0.41, "isotope": "7Li", "quadrupole_coupling_size_MHz": 0.106, "highest_NQR_line_MHz": 0.055}, "Li5": {"Vzz_1e21_V_per_m2": 0.043, "asymmetry": 0.74, "isotope": "7Li", "quadrupole_coupling_size_MHz": 0.042, "highest_NQR_line_MHz": 0.023}, "Li6": {"Vzz_1e21_V_per_m2": -0.155, "asymmetry": 0.63, "isotope": "7Li", "quadrupole_coupling_size_MHz": 0.15, "highest_NQR_line_MHz": 0.08}, "V1": {"Vzz_1e21_V_per_m2": 1.9, "asymmetry": 0.69, "Vzz_axis": "at 15° to its shortest bond (to O)", "isotope": "51V", "quadrupole_coupling_size_MHz": 2.39, "highest_NQR_line_MHz": 0.486}, "V2": {"Vzz_1e21_V_per_m2": -10.4, "asymmetry": 0.14, "Vzz_axis": "along its bonds to F and O", "isotope": "51V", "quadrupole_coupling_size_MHz": 13.1, "highest_NQR_line_MHz": 2.79}, "O": {"Vzz_1e21_V_per_m2": -1.08, "asymmetry": 0.98, "isotope": "17O", "quadrupole_coupling_size_MHz": 0.669, "highest_NQR_line_MHz": 0.178}, "F1": {"Vzz_1e21_V_per_m2": 7.66, "asymmetry": 0.4}, "F2": {"Vzz_1e21_V_per_m2": 6.1, "asymmetry": 0.4}, "F3": {"Vzz_1e21_V_per_m2": 4.66, "asymmetry": 0.37}, "F4": {"Vzz_1e21_V_per_m2": 6.96, "asymmetry": 0.37}, "F5": {"Vzz_1e21_V_per_m2": 5.75, "asymmetry": 0.08}, "F6": {"Vzz_1e21_V_per_m2": -1.66, "asymmetry": 0.21}, "F7": {"Vzz_1e21_V_per_m2": 7.43, "asymmetry": 0.28}, "F8": {"Vzz_1e21_V_per_m2": 6.02, "asymmetry": 0.88}, "F9": {"Vzz_1e21_V_per_m2": 5.68, "asymmetry": 0.89}, "F10": {"Vzz_1e21_V_per_m2": 5.93, "asymmetry": 0.41}, "F11": {"Vzz_1e21_V_per_m2": 6.99, "asymmetry": 0.55}}}, "ground_state": {"method": "r²SCAN+U", "program": "dft", "energy_above_hull_meV_per_atom": 11, "magnetic_order": "ferromagnetic", "kind_of_order_is_decided_in_this_method": false}, "notes_on_the_results": {"notes": ["By Löwdin's projections, V1's d orbitals hold 3.07 electrons, and dxy + dx²−y² − (dxz + dyz)/2 − dz² is +0.38, with z along the axis of Vzz; V2's d orbitals hold 3.10 electrons, and dxy + dx²−y² − (dxz + dyz)/2 − dz² is −0.76, with z along the axis of Vzz. These counts move charge from anions to cations, so they compare only between sites with like neighbours, and to about 0.03 electron. A positive imbalance makes Vzz more positive, but uneven p orbitals, which aren't counted, often outweigh it.", "Where the asymmetry is near 1, Vzz's sign and axis say little.", "The remaining notes are on the crystal's structure and ground state.", "The magnetic order is undecided, since the lowest states are too close to rank with confidence.", "The electrons with a U may settle in several states, and this is the lowest that a search found in this cell."]}, "run_times": {"this_property": ["r²SCAN+U single point with electric field gradients (20 atoms, 256 k-points, spin-polarised): 1.8 min on 16 vCPUs (Intel Xeon).", "r²SCAN+U single point (20 atoms, 256 k-points, spin-polarised): 1.8 min on 16 vCPUs (Intel Xeon).", "Together these used 57 vCPU-minutes."]}}